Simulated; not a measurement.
{"formula": "YSc5Zn4", "space_group": "P4/mmm", "property": "plasma frequency and Fermi velocity", "method": {"name": "r²SCAN", "program": "The DFT code and BoltzTraP2 26.3.1", "known_error": "In our tests on 28 metals, its plasma frequencies missed the measured ones by 13% in the median and were mostly too high, most of all in the magnets Fe and FeSn, at 1.7 and 2.6 times the measured."}, "notes": ["BoltzTraP2 interpolated the bands from 675 irreducible k-points. The sums over the Fermi surface are at 300 K, without spin–orbit coupling. The plasma frequency is Drude's, unscreened. All electrons are taken to have one mean free path λ, which isn't calculated. Correlations that make electrons heavier are left out."], "structure": {"cell": {"a": 3.334, "c": 18.553}, "sites": [["Y", "1a", 0, 0, 0], ["Sc", "1d", 0.5, 0.5, 0.5], ["Sc", "2h", 0.5, 0.5, 0.141], ["Sc", "2h", 0.5, 0.5, 0.3207], ["Zn", "2g", 0, 0, 0.2314], ["Zn", "2g", 0, 0, 0.4089]], "relaxed_in": "r²SCAN", "starting_structure": "a calculated one from the Alexandria database"}, "values": {"plasma_frequency_eV": 3.0, "rms_fermi_velocity_1e5_m_per_s": 2.79, "resistivity_times_mean_free_path_1e-16_ohm_m2": 16.4, "lowest_plasma_frequency_eV": 2.24, "highest_plasma_frequency_eV": 3.32, "resistivity_times_mean_free_path_along_best_axis_1e-16_ohm_m2": 14.1, "resistivity_times_mean_free_path_along_worst_axis_1e-16_ohm_m2": 24.9}, "ground_state": {"method": "r²SCAN", "program": "dft", "energy_above_hull_meV_per_atom": 35, "magnetic_order": "none"}, "notes_on_the_results": {"notes": ["The plasma frequency is 3.32 eV in the ab plane and 2.24 along c, with a root mean square of 3.00. On their own k-mesh, these sums have 0.91 states per eV and atom at the Fermi level.", "The resistivity times λ is 14.1 × 10⁻¹⁶ Ω m² in the ab plane and 24.9 along c, with a harmonic mean of 16.4."]}, "run_times": {"this_property": ["r²SCAN single point with band energies (10 atoms, 288 k-points, bands at 56 k-points): 18 s on 4 vCPUs (AMD EPYC).", "r²SCAN single point with band energies, 6 runs (10 atoms, 288 k-points): from 13 s (bands at 126 k-points) to 21 s (bands at 320 k-points) on 16 vCPUs (AMD EPYC), summing to 1.7 min.", "BoltzTraP2, band interpolation and Boltzmann transport, 4 runs (10 atoms, 9 bands): from 5 s (126 irreducible k-points) to 8 s (675 irreducible k-points) on 4 vCPUs (AMD EPYC), summing to 25 s.", "Together these used 30 vCPU-minutes."]}}